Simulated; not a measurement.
{"formula": "CePd2Si2", "space_group": "I4/mmm", "property": "phonon-limited electrical resistivity", "method": {"name": "An attempt at harmonic phonons and their coupling to each spin's electrons by linear response in PBEsol, without spin–orbit coupling, and then at the Boltzmann equation with the spins held as they came out, whose result our own script scales to the converged plasma energies", "program": "dft"}, "notes": ["Magnons and disorder of the spins are left out. They add to the resistivity and mix the two spins' currents, the more so the nearer the ordering temperature is, which isn't calculated here. PBEsol treats the f electrons of Ce as ordinary band electrons, which is wrong where they are nearly localised. Spin–orbit coupling, which mixes the spins, is left out too, and may matter with Ce.", "These numbers are for spins that are held in order, which can itself make directions differ. If the real crystal orders only below 300 K, or not at all, then at 300 K its current isn't polarised, and any disordered moments may scatter more than the phonons do.", "It's in PBEsol since we don't run r²SCAN's linear response on magnets.", "The remaining notes are on the crystal's structure and ground state.", "r²SCAN leaves the 4f electron of trivalent Ce at the Fermi level, which can make an insulator a metal. A partly filled 4f shell has several states in r²SCAN, and a calculation can end in one that is up to 0.1 eV per atom above the lowest.", "r²SCAN can give a metal moments that are too large, or that the real one lacks, and can choose the wrong order."], "caution": "Some of these results are doubtful; see the notes after them.", "structure": {"cell": {"a": 4.232, "c": 9.909}, "sites": [["Ce", "2a", 0, 0, 0], ["Pd", "4d", 0, 0.5, 0.25], ["Si", "4e", 0, 0, 0.3809]], "relaxed_in": "r²SCAN", "starting_structure": "a calculated one from the Materials Project"}, "values": {"resistivity_300K_microohm_cm": null}, "measured": ["The measured Néel temperature is about 10.2 K, from neutron experiments (quoted by Grosche et al., arXiv:cond-mat/0012118, 2000)."], "ground_state": {"method": "r²SCAN", "program": "dft", "energy_above_hull_meV_per_atom": 0, "magnetic_order": "antiferromagnetic"}, "notes_on_the_results": {"notes": ["No value is given. PBEsol loses or turns 100% of its moments, so the response would be of another state than the ground state's. Either state may be the real one.", "Its moments change by 98% with the smearing and k-points of the linear response, so they are too fragile for it. The run's numbers follow all the same. They may be far off.", "The DFT code relaxed the crystal again in PBEsol, starting from the ground state's magnetic order, where its volume is 3.9% smaller and its cell's proportions change by 3%. The moments within its atoms' spheres are 71% below the ground state's, and its net moment is 0.27 μB per formula unit, against the ground state's 0.00. Linear response gave its harmonic phonons and their coupling to each spin's electrons, on a mesh that stands for a supercell 12 Å wide.", "With the spins held as they came out, the Boltzmann equation gives a perfect crystal 28.8 μΩ cm from phonons at 300 K, as the inverse of its mean conductivity. It is 40.0 in the plane of a and b, and 18.4 along c. The mean free path, weighted by the current, is 6.04 nm.", "Carriers, in PBEsol: those of one spin have a plasma energy of 1.57 eV and 0.48 states per eV per atom, with λ = 0.11 and λ_tr = 0.19. Those of the other have a plasma energy of 2.76 eV and 0.37 states per eV per atom, with λ = 0.35 and λ_tr = 0.36. λ_tr counts each collision by how much it turns the current.", "By Ziman's formula, each spin's conductivity goes as its plasma energy squared over λ_tr. If only phonons scatter, and no collision flips a spin, the current's spin polarisation is then 25% in size in the mean over directions, and up to 34% along the best one. It has no sign, since neither spin is clearly the majority.", "By Drude's formula, the resistivity is scaled from the plasma energies on the Fermi surface's mesh to the converged ones. On half as many points along each axis of that mesh, it differs by up to 3%. For a spin that carries much of the current, the density of states on the mesh for the Fermi surface is 4% below the converged one, so λ is probably about as much too low. The phonons' own mesh wasn't refined. At q = (0.25, 0.25, 0.5), q = (0.25, −0.25, 0) and q = (0.25, −0.25, 1) in the reciprocal axes of the cell that is given, where a distortion would double the magnetic cell, the phonons are merely interpolated, so an instability there could be missed.", "The remaining notes are on the crystal's structure and ground state.", "Learned potentials relaxed some other structures of this formula and put them higher, and DFT didn't calculate them, so one may still be lower."], "on_the_method": {"known_error": "It leaves out magnons and disorder of the spins, and in our tests it gave 0.24 to 0.79 times the measured resistivities of seven magnets that are ordered at 300 K, and Fe's current a polarisation of 21%, against 77% measured in a film (arXiv:2412.20531), but no crystal in those tests has f electrons among its bands. Those runs had passed the checks that this one failed."}}, "run_times": {"this_property": ["PBEsol single point (10 atoms, 60 k-points, spin-polarised): 11 s on 4 vCPUs (Intel Xeon).", "PBEsol single point (10 atoms, 576 k-points, spin-polarised): 14 s on 16 vCPUs (Intel Xeon).", "PBEsol relaxation (10 atoms, 240 k-points, spin-polarised, 7 steps): 16 s on 16 vCPUs (AMD EPYC).", "PBEsol DFPT electron–phonon coupling with its ground state and Boltzmann resistivity (10 atoms, 216 k-points, 8-point q-mesh, 4,096-point fine k- and q-mesh, spin-polarised): 25 min on 60 vCPUs (Intel Xeon).", "Together these used 25 vCPU-hours."]}}